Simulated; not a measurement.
{"material": "A free film of antipolar orthorhombic (Pbca) Hf0.5Zr0.5O2 with (100) faces, 6 layers of cations thick, in a 1×2 cell, at its crystal's own lattice, bare", "series": ["A free film of antipolar orthorhombic (Pbca) Hf0.5Zr0.5O2 with (100) faces, 6 layers of cations thick, at its crystal's own lattice, bare. What changes is the cell, in which a larger one allows more reconstructions.", "A free film of a compound in the phase antipolar orthorhombic (Pbca) with (100) faces, 6 layers of cations thick, in a 1×2 cell, at its crystal's own lattice, bare. What changes is the compound."], "method": "Plane-wave PAW DFT in VASP 6.6.1, with static nuclei and a 600 eV cutoff, on a neutral periodic film of Hf12Zr12O48 with 14 Å of vacuum and a dipole correction. It was cut from the crystal's r²SCAN+rVV10 structure (indexed on a cell of 10.023, 5.238 and 5.063 Å at 90.0°, 90.0° and 90.0°), with a face of 5.063 × 10.477 Å at 90.0°. Hf and Zr fill alternate planes, which cross the film. Energies are on a 2×1 k-mesh that is shifted off Γ. Levels are on a 2×1 one with Γ, which can miss a band's edge, and so are HSE06's energies, as differences from r²SCAN+rVV10's. One-shot HSE06 is HSE06's energy and levels on r²SCAN+rVV10's orbitals, without self-consistency. There is no vibrational energy, substrate or electrode. The learned potential PET-MAD, with an electrostatic term of ours, relaxed 287 arrangements of a face on 1 cut between the layers of cations, with the inside held, and then 38 whole films. It also relaxed 19 starts made from the forms that like films take at another thickness or strain, in a smaller cell or in a like compound, or from its own with Hf and Zr exchanged. This film comes from such a start. With steps from PET-MAD, r²SCAN+rVV10 relaxed 8 structures, and this is the lowest that keeps the phase. The others ended +0.55, +0.75, +0.81, +0.87, -0.95, -0.95 and -1.01 eV from it. No larger cell was searched, and no other phase unless this film or a like one fell into it. Every atom was free, with no symmetry. The other functionals' values are single points on that structure and on its crystal's. By our own marks, a film keeps its phase if at most a twentieth of its middle layers' bonds break, as few are new, and as vectors they lie within 0.35 Å of the crystal's on average. A bond that moves by over 1.2 Å counts as broken.", "known_errors": ["r²SCAN+rVV10's bare surface energies, as means over Wulff shapes, against 17 measured on oxides, nearly all by calorimetry on powders: 28% off on average (our mark is 25%), and 7 are too large in size; the changes between them are 79% off (mark 50%), and 37 of 49 go the right way. This missed our marks. The measurements disagree too: monoclinic ZrO2 has 3.45 J/m² by its heat of solution (Radha et al., 2009), and 1.93 by that of adsorbing water (Drazin and Castro, 2015).", "r²SCAN+rVV10's shifts of the outer atoms, against 18 from diffraction on TiO2, Al2O3, MgO and ZnO: 64% off on average (our mark is 40%), and 12 are too large in size; 16 of 18 have the right sign. This missed our marks.", "The crystals' ionisation energies in HSE06, one-shot or self-consistent, against 9 from photoemission on oxides and GaN: 7% off on average (our mark is 10%), and 3 are too large in size; the changes between them are 71% off (mark 50%), and 24 of 27 go the right way. This missed our marks.", "A search with twice the effort, from another seed, found a lower form, by over 0.02 J/m², in 0 of 40 bare films that keep their phase. The largest gain was 0.00 J/m², or 0% of their mean surface energy.", "The records give the forms so found, but a film with no such start may have missed as much.", "In PBEsol, Quantum ESPRESSO's energies for each area differ from VASP's by 1.1% on average, in 82 of our bare films.", "On average over the 306 of our bare Hf0.5Zr0.5O2 films that had both, one-shot HSE06 differs from self-consistent HSE06 by 0.2% in the energy for each area, +0.05 eV (+0.6%) in the ionisation energy and +0.13 eV (+2.4%) in the gap."], "doubts": ["Some of these results are doubtful; see the notes after them."], "thickness_at_the_crystal's_density_nm": 1.5, "r²SCAN+rVV10_phase": "Of the 88 bonds that its middle has as cut, it has broken 4, and it has made 0 new. As vectors they lie 0.33 Å from the crystal's. The coordination there is 6.2. So it passes our marks. It is only metastable, as another film that was found lies 1.01 eV a cell (42 meV per cation) lower in r²SCAN+rVV10, at the same lattice. Of the 88 bonds that that one's middle has as cut, it has broken 14, and it has made 6 new. As vectors they lie 0.70 Å from the crystal's. The coordination there is 6.5. So it has left its phase, as it was cut. Of the compound's crystals that we calculated, each turned and strained to fit, the nearest to its middle is tetragonal (P4₂/nmc), with the atoms a root-mean-square 0.33 Å off, and the next is monoclinic (P2₁/c), at 0.37 Å. That is no close fit.", "energies": {"about": "The film's energy over that of its crystal, for the area of its two faces, so it's their mean.", "excess_energy_J_per_m2": {"r²SCAN+rVV10": 2.121, "r²SCAN": 1.823, "PBEsol": 1.722, "LDA": 2.028, "one-shot HSE06": 1.643, "HSE06": 1.639, "spread_as_percent_of_the_main_value": 23}, "the_compound's_usual_phase": "monoclinic (P2₁/c)", "the_film's_energy_over_that_phase's_crystal_meV_per_cation": {"r²SCAN+rVV10": 606.9, "r²SCAN": 544.0, "PBEsol": 515.9, "LDA": 586.4, "one-shot HSE06": 508.0, "HSE06": 507.8}, "its_own_crystal's_part_of_that_meV_per_cation": {"r²SCAN+rVV10": 21.6, "r²SCAN": 40.9, "PBEsol": 40.9, "LDA": 26.8, "one-shot HSE06": 54.8, "HSE06": 55.4}}, "r²SCAN+rVV10_stress": {"about": "The film's stress beyond its crystal's, as the mean of its two faces. It's positive where a face would shrink, and x is along the cell's first axis.", "excess_stress_N_per_m": {"xx": -2.08, "yy": 2.95, "xy": -0.99}}, "levels_eV": {"the_top's_vacuum_over_the_bottom's": {"r²SCAN+rVV10": -0.01, "r²SCAN": -0.01, "PBEsol": -0.01, "LDA": -0.01, "HSE06": -0.01}, "about_the_edges": "Against the vacuum beside each face. The film's own edges are its last filled and first empty levels, wherever in the film they lie. The crystal's edges are those of the bulk, placed by the mean potential at the middle layers' cations, so they leave out surface states and confinement.", "the_film's_own_edges": {"r²SCAN+rVV10": {"top": {"ionisation_energy": 8.09, "electron_affinity": 3.71}, "bottom": {"ionisation_energy": 8.09, "electron_affinity": 3.72}, "gap": 4.38}, "one-shot HSE06": {"top": {"ionisation_energy": 8.84, "electron_affinity": 3.23}, "bottom": {"ionisation_energy": 8.85, "electron_affinity": 3.24}, "gap": 5.61}, "HSE06": {"top": {"ionisation_energy": 8.86, "electron_affinity": 3.36}, "bottom": {"ionisation_energy": 8.87, "electron_affinity": 3.37}, "gap": 5.5}}, "the_crystal's_edges": {"r²SCAN+rVV10": {"top": {"ionisation_energy": 8.25, "electron_affinity": 3.78}, "bottom": {"ionisation_energy": 8.26, "electron_affinity": 3.78}, "gap": 4.48}, "one-shot HSE06": {"top": {"ionisation_energy": 9.02, "electron_affinity": 3.31}, "bottom": {"ionisation_energy": 9.02, "electron_affinity": 3.32}, "gap": 5.71}, "HSE06": {"top": {"ionisation_energy": 9.05, "electron_affinity": 3.43}, "bottom": {"ionisation_energy": 9.06, "electron_affinity": 3.44}, "gap": 5.62}}}, "r²SCAN+rVV10_structure": {"about": "Coordinations are Hoppe's effective ones, with their weighted bond lengths. An anion's charge is Bader's, with its hydrogens'. A face's anions are those down to 1.2 Å under its outer layer of cations.", "space_group_within_0.05_A": "P1", "its_cut_leaves_two_like_faces": true, "the_crystal": {"coordination": 6.9, "bond_A": 2.141, "bader_charge_e": 2.67, "anions": ["16 O on 3 cations at 2.11 Å, -1.33 e", "16 O on 4 cations at 2.18 Å, -1.34 e"]}, "layers_of_cations_from_the_top": {"coordination": [5.0, 6.7, 6.1, 6.2, 6.6, 5.0], "bond_A": [2.051, 2.142, 2.116, 2.118, 2.143, 2.051], "bader_charge_e": [2.59, 2.66, 2.66, 2.66, 2.66, 2.59]}, "spacings_between_them_A": [2.56, 2.501, 2.682, 2.494, 2.564], "their_changes_from_the_crystal's_percent": [-5.1, 8.1, -0.6, 7.8, -5.0], "each_face's_anions_and_any_foreign_ones_inside": {"top": ["4 O on 2 cations at 1.97 Å, -1.23 e", "2 O on 3 cations at 2.13 Å, -1.35 e", "1 O on 4 cations at 2.24 Å, -1.36 e"], "bottom": ["4 O on 2 cations at 1.96 Å, -1.23 e", "2 O on 3 cations at 2.13 Å, -1.35 e", "1 O on 4 cations at 2.24 Å, -1.36 e"]}, "cell_A": [[5.063, 0.0, 0.0], [0.0, 10.477, 0.0], [0.0, 0.0, 29.3]], "fractional_positions": {"O": "0.3873 0.4267 0.7603; 0.3694 0.1439 0.7556; 0.9565 0.6475 0.7531; 0.4948 0.8695 0.7511; 0.8801 0.3961 0.7007; 0.9949 0.8889 0.6914; 0.4586 0.6330 0.6842; 0.5538 0.1364 0.6738; 0.3930 0.3760 0.6714; 0.0581 0.1195 0.6698; 0.5038 0.8834 0.6617; 0.9669 0.6246 0.6605; 0.0285 0.3795 0.6000; 0.0181 0.8757 0.5961; 0.5227 0.5933 0.5944; 0.5314 0.3450 0.5886; 0.5261 0.0957 0.5865; 0.0284 0.1221 0.5823; 0.4943 0.8301 0.5799; 0.0547 0.6309 0.5737; 0.6337 0.4379 0.5135; 0.1335 0.3237 0.5131; 0.6065 0.9296 0.5082; 0.1103 0.8243 0.5080; 0.1094 0.0794 0.4938; 0.6227 0.1876 0.4910; 0.6173 0.6810 0.4878; 0.1335 0.5689 0.4863; 0.0504 0.8828 0.4237; 0.4926 0.0818 0.4211; 0.0300 0.3723 0.4209; 0.5271 0.3500 0.4153; 0.5315 0.5969 0.4111; 0.0212 0.1284 0.4049; 0.5178 0.8440 0.4048; 0.0248 0.6296 0.4005; 0.5089 0.1344 0.3393; 0.9649 0.8756 0.3385; 0.0543 0.3687 0.3325; 0.3882 0.6271 0.3289; 0.5505 0.3871 0.3275; 0.4563 0.8852 0.3151; 0.0027 0.1359 0.3108; 0.8767 0.6472 0.2992; 0.5019 0.1249 0.2499; 0.9561 0.8996 0.2464; 0.3550 0.3959 0.2460; 0.3859 0.6773 0.2397", "Zr": "0.5600 0.2885 0.7287; 0.7286 0.7602 0.7162; 0.7268 0.4739 0.6383; 0.8001 0.0075 0.6350; 0.7961 0.2543 0.5453; 0.7888 0.7516 0.5435; 0.7954 0.0032 0.4562; 0.7860 0.5054 0.4560; 0.7971 0.2579 0.3671; 0.7247 0.7257 0.3615; 0.7318 0.0116 0.2842; 0.5544 0.5393 0.2720", "Hf": "0.1648 0.5264 0.7179; 0.3160 0.9996 0.7120; 0.2737 0.7290 0.6264; 0.2874 0.2220 0.6255; 0.2775 0.4817 0.5481; 0.2755 0.9731 0.5471; 0.2785 0.2248 0.4547; 0.2719 0.7322 0.4508; 0.2837 0.4734 0.3758; 0.2714 0.9820 0.3730; 0.3154 0.2507 0.2894; 0.1622 0.7777 0.2817"}}, "notes_on_the_results": {"doubts": ["Any faces with which it leaves its phase are passed over, so its faces needn't be those that it has at other thicknesses.", "It may be partway to the polar orthorhombic (Pca2₁) phase, whose crystal, turned and evenly strained, fits its middle better than its own does: the atoms are a root-mean-square 0.24 Å off, against 0.28.", "It lies on another cut of the crystal than the one that breaks the fewest bonds, on which it ended higher or left its phase. Like films may lie on either cut, and a difference between them can be mainly due to that.", "Though it passes our marks, it may lie between the polar and antipolar phases, so its energy and stress aren't counted as its faces' own.", "It isn't the lowest form, as in the face's smallest cell a film that we count as having left this phase lies 0.24 J/m² lower in r²SCAN+rVV10.", "No barrier towards the lower film was calculated, so this one may only rest on a shoulder on the way there."]}, "run_times": ["a crystal's r²SCAN+rVV10 relaxation in VASP, with steps from PET-MAD, 5 runs (12 to 24 atoms): 246 to 776 s each on 16 vCPUs (AMD EPYC, Intel Xeon).", "a search of the faces with the learned potential PET-MAD, 4 runs (36 to 72 atoms): 137 to 366 s each on 16 vCPUs (AMD EPYC).", "a film's r²SCAN+rVV10 relaxation in VASP, with steps from PET-MAD, 13 runs (36 to 72 atoms): 495 to 2,162 s each on 16 vCPUs (AMD EPYC, Intel Xeon).", "relaxations with the learned potential PET-MAD, 12 runs (36 to 72 atoms): 37 to 119 s each on 8 vCPUs (AMD EPYC, Intel Xeon).", "a film's single points in VASP, in r²SCAN+rVV10, r²SCAN, PBEsol and the LDA, with Bader's charges by critic2 (72 atoms): 1,626 s on 16 vCPUs (AMD EPYC).", "a film's one-shot HSE06 single point in VASP, after one in r²SCAN+rVV10 (72 atoms): 857 s on 16 vCPUs (AMD EPYC).", "a film's HSE06 single point in VASP, after one in r²SCAN+rVV10 (72 atoms): 3,770 s on 32 vCPUs (Intel Xeon).", "a crystal's single points in VASP, in r²SCAN+rVV10, r²SCAN, PBEsol and the LDA, with Bader's charges by critic2, 3 runs (12 to 48 atoms): 322 to 708 s each on 16 vCPUs (AMD EPYC).", "a crystal's one-shot HSE06 single point in VASP, after one in r²SCAN+rVV10, 2 runs (24 to 48 atoms): 281 to 621 s each on 16 vCPUs (Intel Xeon).", "a crystal's HSE06 single point in VASP, after one in r²SCAN+rVV10, 3 runs (12 to 48 atoms): 929 to 4,930 s each on 32 vCPUs (AMD EPYC).", "a crystal's one-shot HSE06 single point in VASP, after one in r²SCAN+rVV10 (12 atoms): 210 s on 8 vCPUs (AMD EPYC)."]}